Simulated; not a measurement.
{"formula": "Mg2NiIr3Ge4", "space_group": "P-4m2", "property": "Mössbauer parameters", "of": {"nucleus": "193Ir"}, "method": {"name": "r²SCAN", "program": "dft", "known_error": "These runs use's own PAW data, which differ from the ground state's."}, "notes": ["Spin–orbit coupling is left out, which can move the gradients at and beside Ir. In our tests it moved some heavy elements' by next to nothing, and Bi's in Bi₂Se₃ by over half."], "structure": {"cell": {"a": 3.898, "c": 10.78}, "sites": [["Mg", "2g", 0, 0.5, 0.242], ["Ni", "1a", 0, 0, 0], ["Ir", "1b", 0.5, 0.5, 0], ["Ir", "2g", 0, 0.5, 0.6418], ["Ge", "1c", 0.5, 0.5, 0.5], ["Ge", "1d", 0, 0, 0.5], ["Ge", "2g", 0, 0.5, 0.867]], "relaxed_in": "r²SCAN", "starting_structure": "a guess, made by putting other elements into a known structure and scaling its cell"}, "values": {"sites": {"Ir1": {"isomer_shift_mm_per_s": 0.01, "quadrupole_splitting_mm_per_s": 1.65, "Vzz_1e21_V_per_m2": 10.7, "asymmetry": 0, "Vzz_axis": "along c"}, "Ir2": {"isomer_shift_mm_per_s": 0.75, "quadrupole_splitting_mm_per_s": -3.15, "Vzz_1e21_V_per_m2": -20.3, "asymmetry": 0.18, "Vzz_axis": "along c (towards a neighbouring Ge)"}}, "mean_isomer_shift_mm_per_s": 0.5}, "ground_state": {"method": "r²SCAN", "program": "dft", "energy_above_hull_meV_per_atom": 109, "magnetic_order": "none"}, "notes_on_the_results": {"notes": ["The parameters are for atoms at rest. Velocities are for the γ ray of 73 keV. The splitting has the sign of eQVzz, for the ground level's tabulated quadrupole moment Q of +751 mb (Stone, IAEA, INDC(NDS)-0833, 2021). A site's number counts its element's sites in the structure's order.", "By Löwdin's projections in the DFT code, Ir1's d orbitals hold 8.20 electrons, and dxy + dx²−y² − (dxz + dyz)/2 − dz² is −0.08, with z along the axis of Vzz; Ir2's d orbitals hold 8.26 electrons, and dxy + dx²−y² − (dxz + dyz)/2 − dz² is +0.11, with z along the axis of Vzz. These counts move charge from anions to cations, so they compare only between sites with like neighbours, and to about 0.03 electron. A positive imbalance makes Vzz more positive, but uneven p orbitals, which aren't counted, often outweigh it.", "The isomer shift is against Ir metal, from the density at the nucleus by a straight line that is fitted to the measured shifts of 7 sites. So few sites make the known error itself unsure, and five of them are complex ions, which we calculated in salts of our own choice."]}, "run_times": {"this_property": ["r²SCAN single point with electric field gradients (10 atoms, 2,420 k-points): 58 s on 4 vCPUs (Intel Xeon).", "r²SCAN single point with electric field gradients on a coarser k-mesh as a check (10 atoms, 1,152 k-points): 46 s on 4 vCPUs (Intel Xeon).", "r²SCAN single point (10 atoms, 588 k-points): 46 s on 4 vCPUs (AMD EPYC).", "Together these used 10 vCPU-minutes."]}}